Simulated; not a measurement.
{"series": "Wet etching of Si(OSiH₃)₂(NH₂)–OSiH₃, with 3 further water molecules", "what_changes": "the etchant", "about": "These values are gathered from the members' own records, and the series may have further members that aren't given here. A pair of members is compared in the methods that have both. The methods disagree on it if two put it in opposite orders, each by more than any stated margin, and it's otherwise too close to tell if one is within that margin. Signs are counted likewise. A percentage is null where the mean size is within the margin. Agreement between methods doesn't show that they're right.", "quantities": [{"quantity": "the free-energy barrier at 25 °C, in kJ/mol, as the largest rise from the separate reactants, their complex or an intermediate", "methods_and_checks": ["Each cluster is a free molecule, whose name gives the bond that breaks after a dash, or as atoms 1 and 2 of its SMILES, and one step's rate isn't a film's etch rate. The functionals' values are def2-TZVPD single points by PySCF 2.15.1, in SMD water unless another continuum is named, on B3LYP-D4's structures, which a learned potential proposed, and with B3LYP-D4's vibrations. Any CCSD(T) is Psi4 1.11's DLPNO, with MP2's correction to the basis limit and ωB97M-V's solvation. The separate reactants are the cluster alone, and the etchant with its waters, each at 1 mol/L but for water, which is pure. Every method's barrier is along the path whose top is the lowest found by ωB97M-V, though it may start from a minimum beside that path, and every method's highest free energy is on that same path, which needn't be the lowest by the other methods. These calculations missed their check against measurements. ωB97M-V's barriers are 13 kJ/mol (17%) off on average for molecules in water, and order 49 of 53 clearly different pairs rightly, but its differences are about as far off as the measured ones are large. Against films' etch rates it's 27 kJ/mol (30%) off for Si, Ge and their compounds, and 44 (54%) too low for metals' oxides. It orders only 24 of 35 clear pairs of films rightly, and wrongly makes nitride faster than silica in dilute HF, and Ge slower than Si in H₂O₂.", {"for": ["OH⁻", "H₃O⁺ (hydrolysis)", "water, helped by H₃PO₄"], "about": "Water's own path also runs in such a bath, so a barrier above water's doesn't mean that this etchant slows the step."}, {"for": ["HF with H₃O⁺"], "about": "The etchant's parts start together, and the cost of bringing them together from a dilute bath is left out."}]}, {"quantity": "the path's highest free energy above the separate reactants at 25 °C, in kJ/mol", "methods_and_checks": ["Each cluster is a free molecule, whose name gives the bond that breaks after a dash, or as atoms 1 and 2 of its SMILES, and one step's rate isn't a film's etch rate. The functionals' values are def2-TZVPD single points by PySCF 2.15.1, in SMD water unless another continuum is named, on B3LYP-D4's structures, which a learned potential proposed, and with B3LYP-D4's vibrations. Any CCSD(T) is Psi4 1.11's DLPNO, with MP2's correction to the basis limit and ωB97M-V's solvation. The separate reactants are the cluster alone, and the etchant with its waters, each at 1 mol/L but for water, which is pure. Every method's barrier is along the path whose top is the lowest found by ωB97M-V, though it may start from a minimum beside that path, and every method's highest free energy is on that same path, which needn't be the lowest by the other methods. These calculations missed their check against measurements. ωB97M-V's barriers are 13 kJ/mol (17%) off on average for molecules in water, and order 49 of 53 clearly different pairs rightly, but its differences are about as far off as the measured ones are large. Against films' etch rates it's 27 kJ/mol (30%) off for Si, Ge and their compounds, and 44 (54%) too low for metals' oxides. It orders only 24 of 35 clear pairs of films rightly, and wrongly makes nitride faster than silica in dilute HF, and Ge slower than Si in H₂O₂.", {"for": ["OH⁻", "H₃O⁺ (hydrolysis)", "water, helped by H₃PO₄"], "about": "Water's own path also runs in such a bath, so a barrier above water's doesn't mean that this etchant slows the step."}, {"for": ["HF with H₃O⁺"], "about": "The etchant's parts start together, and the cost of bringing them together from a dilute bath is left out."}], "members": [{"member": "water", "ωB97M-V": 83.4, "PBE0-D3(BJ)": 74.9, "r²SCAN-D4": 64.3, "LC-ωPBE-D3(BJ)": 79.4, "ωB97M-V in C-PCM": 91.4}, {"member": "OH⁻", "ωB97M-V": 44.8, "PBE0-D3(BJ)": 51.7, "r²SCAN-D4": 42.1, "LC-ωPBE-D3(BJ)": 53.9, "ωB97M-V in C-PCM": 45.5}, {"member": "H₃O⁺ (hydrolysis)", "ωB97M-V": 27.3, "PBE0-D3(BJ)": 31.0, "r²SCAN-D4": 26.3, "LC-ωPBE-D3(BJ)": 29.5, "ωB97M-V in C-PCM": 22.4}, {"member": "F⁻", "ωB97M-V": 71.8, "PBE0-D3(BJ)": 75.9, "r²SCAN-D4": 64.3, "LC-ωPBE-D3(BJ)": 82.3, "ωB97M-V in C-PCM": 73.9}, {"member": "HF₂⁻", "ωB97M-V": 47.7, "PBE0-D3(BJ)": 54.5, "r²SCAN-D4": 39.6, "LC-ωPBE-D3(BJ)": 53.4, "ωB97M-V in C-PCM": 59.7}, {"member": "HF with H₃O⁺", "ωB97M-V": 1.2, "PBE0-D3(BJ)": 7.9, "r²SCAN-D4": 3.6, "LC-ωPBE-D3(BJ)": 4.0, "ωB97M-V in C-PCM": -0.6}, {"member": "H₃PO₄", "ωB97M-V": 40.8, "PBE0-D3(BJ)": 42.7, "r²SCAN-D4": 36.4, "LC-ωPBE-D3(BJ)": 37.9, "ωB97M-V in C-PCM": 55.0}, {"member": "water, helped by H₃PO₄", "ωB97M-V": 30.6, "PBE0-D3(BJ)": 33.3, "r²SCAN-D4": 28.7, "LC-ωPBE-D3(BJ)": 27.8, "ωB97M-V in C-PCM": 39.5}], "agreement": {"margin": 4.0, "all methods": {"on_each_member's_sign": {"agree": 7, "disagree": 0, "too_close_to_tell": 1}, "on_each_pair's_order": {"agree": 23, "disagree": 1, "too_close_to_tell": 4}}, "PBE0-D3(BJ) against ωB97M-V": {"on_each_member's_sign": {"agree": 7, "disagree": 0, "too_close_to_tell": 1}, "on_each_pair's_order": {"agree": 24, "disagree": 0, "too_close_to_tell": 4}, "mean_difference": 3.04, "mean_absolute_difference_as_percent_of_the_mean_size": 11.9, "mean_absolute_difference_in_changes_between_members_as_percent_of_their_mean_size": 17.0}, "r²SCAN-D4 against ωB97M-V": {"on_each_member's_sign": {"agree": 7, "disagree": 0, "too_close_to_tell": 1}, "on_each_pair's_order": {"agree": 23, "disagree": 0, "too_close_to_tell": 5}, "mean_difference": -5.29, "mean_absolute_difference_as_percent_of_the_mean_size": 13.6, "mean_absolute_difference_in_changes_between_members_as_percent_of_their_mean_size": 24.0}, "LC-ωPBE-D3(BJ) against ωB97M-V": {"on_each_member's_sign": {"agree": 7, "disagree": 0, "too_close_to_tell": 1}, "on_each_pair's_order": {"agree": 24, "disagree": 0, "too_close_to_tell": 4}, "mean_difference": 2.57, "mean_absolute_difference_as_percent_of_the_mean_size": 11.5, "mean_absolute_difference_in_changes_between_members_as_percent_of_their_mean_size": 22.0}, "ωB97M-V in C-PCM against ωB97M-V": {"on_each_member's_sign": {"agree": 7, "disagree": 0, "too_close_to_tell": 1}, "on_each_pair's_order": {"agree": 25, "disagree": 0, "too_close_to_tell": 3}, "mean_difference": 4.9, "mean_absolute_difference_as_percent_of_the_mean_size": 15.1, "mean_absolute_difference_in_changes_between_members_as_percent_of_their_mean_size": 27.3}}}, {"quantity": "the free energy of the whole reaction with the neutral reagent, between separate molecules with no explicit water at 25 °C, in kJ/mol", "methods_and_checks": ["Each cluster is a free molecule, whose name gives the bond that breaks after a dash, or as atoms 1 and 2 of its SMILES, and one step's rate isn't a film's etch rate. The functionals' values are def2-TZVPD single points by PySCF 2.15.1, in SMD water unless another continuum is named, on B3LYP-D4's structures, which a learned potential proposed, and with B3LYP-D4's vibrations. Any CCSD(T) is Psi4 1.11's DLPNO, with MP2's correction to the basis limit and ωB97M-V's solvation. The separate reactants are the cluster alone, and the etchant with its waters, each at 1 mol/L but for water, which is pure.", "Against eight measured equilibria, ωB97M-V's net reactions are 28 kJ/mol (109%) too favourable for the four in which HF replaces a borate's OH, and 6 (47%) off on average for the rest.", {"for": ["HF"], "about": "Against the NBS tables (Wagman et al., J. Phys. Chem. Ref. Data 11, Suppl. 2, 1982), ωB97M-V in SMD hydrates a lone HF 14 kJ/mol (43%) too weakly, and a water 4 kJ/mol (16%) too strongly, which by itself makes the side with HF too high."}], "members": [{"member": "water", "ωB97M-V": 5.1, "PBE0-D3(BJ)": 6.7, "r²SCAN-D4": 4.0, "LC-ωPBE-D3(BJ)": 9.1, "CCSD(T)": 6.8, "ωB97M-V in C-PCM": 4.9}, {"member": "HF", "ωB97M-V": -33.0, "PBE0-D3(BJ)": -30.6, "r²SCAN-D4": -36.1, "LC-ωPBE-D3(BJ)": -28.5, "CCSD(T)": -32.5, "ωB97M-V in C-PCM": -30.9}, {"member": "H₃PO₄", "note": "The form of N[Si](O[SiH3])(O[SiH3])OP(=O)(O)O that is used has NH₃(Si) and O(P) in place of the named form's NH₂(Si) and OH(P), since none was found that is clearly lower by ωB97M-V.", "ωB97M-V": -0.4, "PBE0-D3(BJ)": -4.2, "r²SCAN-D4": -4.6, "LC-ωPBE-D3(BJ)": -4.0, "CCSD(T)": -1.0, "ωB97M-V in C-PCM": 8.7}], "agreement": {"margin": 4.0, "all methods": {"on_each_member's_sign": {"agree": 1, "disagree": 1, "too_close_to_tell": 1}, "on_each_pair's_order": {"agree": 2, "disagree": 0, "too_close_to_tell": 1}}, "PBE0-D3(BJ) against ωB97M-V": {"on_each_member's_sign": {"agree": 2, "disagree": 0, "too_close_to_tell": 1}, "on_each_pair's_order": {"agree": 3, "disagree": 0}, "mean_difference": 0.0667, "mean_absolute_difference_as_percent_of_the_mean_size": 20.3, "mean_absolute_difference_in_changes_between_members_as_percent_of_their_mean_size": 16.3}, "r²SCAN-D4 against ωB97M-V": {"on_each_member's_sign": {"agree": 1, "disagree": 0, "too_close_to_tell": 2}, "on_each_pair's_order": {"agree": 3, "disagree": 0}, "mean_difference": -2.8, "mean_absolute_difference_as_percent_of_the_mean_size": 21.8, "mean_absolute_difference_in_changes_between_members_as_percent_of_their_mean_size": 8.1}, "LC-ωPBE-D3(BJ) against ωB97M-V": {"on_each_member's_sign": {"agree": 2, "disagree": 0, "too_close_to_tell": 1}, "on_each_pair's_order": {"agree": 3, "disagree": 0}, "mean_difference": 1.63, "mean_absolute_difference_as_percent_of_the_mean_size": 31.4, "mean_absolute_difference_in_changes_between_members_as_percent_of_their_mean_size": 21.3}, "CCSD(T) against ωB97M-V": {"on_each_member's_sign": {"agree": 2, "disagree": 0, "too_close_to_tell": 1}, "on_each_pair's_order": {"agree": 3, "disagree": 0}, "mean_difference": 0.533, "mean_absolute_difference_as_percent_of_the_mean_size": 7.3, "mean_absolute_difference_in_changes_between_members_as_percent_of_their_mean_size": 6.0}, "ωB97M-V in C-PCM against ωB97M-V": {"on_each_member's_sign": {"agree": 2, "disagree": 0, "too_close_to_tell": 1}, "on_each_pair's_order": {"agree": 2, "disagree": 0, "too_close_to_tell": 1}, "mean_difference": 3.67, "mean_absolute_difference_as_percent_of_the_mean_size": 29.6, "mean_absolute_difference_in_changes_between_members_as_percent_of_their_mean_size": 24.4}}}]}